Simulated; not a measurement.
{"formula": "Sr2MnAs2", "space_group": "Ibam", "property": "dielectric response", "method": {"name": "r²SCAN+rVV10 finite displacements for the vibrations and the Born charges, by forces and Berry phases, and PBEsol+U (U = 3.9 eV on Mn) perturbation theory for the electronic permittivity, at 0 K, in its magnetic order and averaged over that order's domains", "program": "dft", "known_error": "In our tests on magnetic insulators, nearly all with a U, PBEsol's electronic permittivity on its own structures was typically 17% above the measured one (17 crystals, whose mean errors ran from 5 to 40%), and in CrN, where it stood in as it does here, both permittivities were about 35% above those of one measured film."}, "notes": ["The indices and the reflectance, at normal incidence, hold well below the gap and above the vibrations, and the polarisability is by Clausius and Mossotti's relation. A single permittivity is a mean over directions, and the single index and the reflectance follow from the mean electronic permittivity. The principal indices are listed lowest first, and the birefringence is their spread.", "Tensors have x along a and y in the plane of a and b, and a Born tensor is that of the atom at its site's listed position, with a row for each direction of the field.", "The listed frequencies are harmonic, at Γ and transverse, with each degenerate set given once. Stability away from Γ wasn't calculated.", "The remaining notes are on the crystal's structure and ground state.", "Without a U, the gap in r²SCAN+rVV10 of a compound with moments on an open d shell can be several times too narrow.", "r²SCAN+rVV10 can choose the wrong magnetic order, or give one to a crystal that really has none."], "caution": "Some of these results are doubtful; see the notes after them.", "structure": {"cell": {"a": 6.72, "b": 12.798, "c": 6.26}, "sites": [["Sr", "8j", 0.1847, 0.3575, 0], ["Mn", "4a", 0, 0, 0.25], ["As", "8j", 0.2134, 0.1117, 0]], "relaxed_in": "r²SCAN+rVV10", "starting_structure": "a calculated one, made by putting other elements into a structure from the Materials Project or the Crystallography Open Database and relaxing it with the learned potential PET-OMat"}, "values": {"static_permittivity": 16.4, "electronic_permittivity": 9.36, "ionic_permittivity": 7.01, "refractive_index": 3.06, "principal_refractive_indices": [2.975, 2.998, 3.2], "birefringence": 0.224, "reflectance_below_the_gap": 0.257, "electronic_polarisability_Å3_per_formula_unit": 23.6, "static_permittivity_tensor": [[16.7, 0, 0], [0, 14.3, 0], [0, 0, 18.1]], "electronic_permittivity_tensor": [[8.99, 0, 0], [0, 8.85, 0], [0, 0, 10.2]], "born_charges_e": [{"site": "Sr", "mean": 2.39, "tensor": [[2.39, 0.49, 0], [0.08, 2.34, 0], [0, 0, 2.43]]}, {"site": "Mn", "mean": 1.11, "tensor": [[0.98, 0, 0], [0, 0.85, 0], [0, 0, 1.51]]}, {"site": "As", "mean": -2.94, "tensor": [[-2.88, -0.68, 0], [-0.63, -2.76, 0], [0, 0, -3.18]]}], "infrared_active_frequencies_cm-1": [82, 102, 113, 116, 121, 151, 153, 203, 224, 227], "permittivity_that_each_adds": [0.0, 0.36, 0.11, 1.81, 2.0, 1.11, 0.6, 0.61, 0.25, 0.17], "other_optical_frequencies_cm-1": [87, 91, 97, 97, 109, 110, 116, 119, 120, 123, 137, 148, 165, 186, 199, 205, 231], "highest_polar_longitudinal_frequency_cm-1": 237}, "ground_state": {"method": "r²SCAN+rVV10", "program": "dft", "energy_above_hull_meV_per_atom": 0, "magnetic_order": "antiferromagnetic"}, "notes_on_the_results": {"notes": ["Perturbation theory here doesn't take r²SCAN with spin, so the electronic permittivity is PBEsol+U's, on the same structure. HSE06 gave no electronic permittivity. The response to a field didn't converge with the k-points of our usual mesh, and no finer one was run. So PBEsol stood in for HSE06, with a U of 3.9 eV on Mn. In our tests PBEsol+U's value was 8 to 34% above HSE06's in seven magnets, and 81% in one with a narrow gap, so it doesn't compare well with another crystal's in HSE06.", "Of the 7.01 that the ions add to the mean permittivity, 2.00 comes from the vibration at 121 cm⁻¹ (kinetic energy 54% Sr, 33% As and 14% Mn), 1.81 from that at 116 cm⁻¹ (65% As and 35% Sr) and 1.11 from that at 151 cm⁻¹ (63% Sr and 31% As). The lowest vibration that adds 0.1 or more is at 102 cm⁻¹ (86% Sr and 10% Mn), and adds 0.36. The polar vibrations' mean frequency, weighted by what each adds and taken over inverse squares, is 131 cm⁻¹.", "The lowest optical vibration's kinetic energy is 75% Sr, 15% As and 10% Mn, and the highest one's 61% Mn and 34% As.", "With so narrow a gap the electronic permittivity can be far off.", "The structure's symmetry forbids piezoelectricity.", "For comparison, the crystal was relaxed again and calculated wholly in PBEsol, with a U of 3.9 eV on Mn, without dispersion forces. Its volume there is 0.8% larger. Its gap on the k-mesh is then 1.19 eV. That gives a mean electronic permittivity of 9.31 and a static one of 17.7, with the lowest vibration at 78 cm⁻¹. That relaxation, and any run in PBEsol with phonons or Berry phases, count in this record's times, but not in its values.", "A separate calculation in HSE06, on the structure that is given, and free to go on to a finer k-mesh, gave a mean electronic permittivity of 7.91."]}, "run_times": {"this_property": ["r²SCAN+rVV10 finite-difference Γ-point phonons with their ground state (20 atoms, 60 k-points, spin-polarised): 11 min on 16 vCPUs (AMD EPYC).", "r²SCAN+rVV10 single point with Berry-phase polarisation, 20 runs (20 atoms, 6×6×6 k-mesh, spin-polarised): 60 s to 4.6 min each on 16 vCPUs (AMD EPYC), summing to 61 min.", "HSE06 single point (20 atoms, 25 k-points, spin-polarised): 81 s on 16 vCPUs (AMD EPYC).", "HSE06 DFPT permittivity and Born charges with their ground state (20 atoms, 25 k-points, spin-polarised): 1.9 h on 32 vCPUs (AMD EPYC).", "PBEsol+U single point (20 atoms, 25 k-points, spin-polarised): 24 s on 4 vCPUs (AMD EPYC).", "PBEsol+U single point, 2 runs (20 atoms, 100 k-points, spin-polarised): 19 to 24 s each on 16 vCPUs (AMD EPYC).", "PBEsol+U single point with band energies, 8 runs (20 atoms, 100 k-points, spin-polarised): from 22 s (bands at 10 k-points) to 49 s (bands at 64 k-points) on 16 vCPUs (AMD EPYC), summing to 4.1 min.", "PBEsol+U DFPT permittivity and Born charges with their ground state (20 atoms, 60 k-points, further k-points of its own for the field's response, spin-polarised): 3.3 min on 16 vCPUs (AMD EPYC).", "PBEsol+U relaxation (20 atoms, 25 k-points, spin-polarised, 6 steps): 19 s on 16 vCPUs (AMD EPYC).", "PBEsol+U DFPT Γ-point phonons, permittivity and Born charges with their ground state (20 atoms, 60 k-points, further k-points of its own for the field's response, spin-polarised): 5.8 min on 16 vCPUs (AMD EPYC).", "Together these used 86 vCPU-hours."]}}